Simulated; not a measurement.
{"formula": "SrCr6S8", "space_group": "R-3", "property": "relaxed structure and formation energy", "method": {"name": "r²SCAN", "program": "dft", "known_error": "On magnetic metals in our tests, it missed measured formation enthalpies by 0.08 eV per atom and volumes by 2% on average. Its competing phases and elements may have used any of our builds. Put on one zero, their energies agreed within 0.13 meV per atom in nine of ten, but about one magnetic run in fifty ended in another state."}, "notes": ["A learned potential took the relaxation's first steps, and DFT finished it. No distortion of lower symmetry was looked for, except any that an order of spins or orbitals brings, so the crystal may be unstable against one.", "The hull is built from a list of measured and predicted phases of these elements, in the same method. Most of those were relaxed by a learned potential and then loosely by DFT, which in a few left the potential's cell as it was.", "In our tests the cohesive energies of 22 transition metals missed by 0.4 eV per atom on average, and a compound carries its elements' errors in proportion.", "A label such as S1 counts that element's sites, in the structure's order.", "Our list of phases has no other structure of this formula, so none was compared.", "r²SCAN can give a metal moments that are too large, or that the real one lacks, and can choose the wrong order.", "r²SCAN's large moments on Cr made several metals' volumes over 5% too large in our tests.", "r²SCAN puts the magnetic metals Cr, Fe and Co too low in energy beside many of their compounds, so this crystal's energy above the hull may be too high."], "caution": "Some of these results are doubtful; see the notes after them.", "values": {"formation_energy_eV_per_atom": -1.134, "energy_above_hull_meV_per_atom": 29, "cohesive_energy_eV_per_atom": 4.22, "band_gap_eV": 0.0, "states_at_fermi_level_per_eV_per_atom": 0.09, "unenhanced_sommerfeld_coefficient_mJ_per_K2_per_mol_of_atoms": 0.2, "density_g_per_cm3": 3.85, "volume_Å3_per_atom": 18.87, "magnetic_order": "antiferromagnetic", "kind_of_order_is_decided_in_this_method": true, "net_moment_μB_per_formula_unit": 0.0, "dimensions_of_bonding": 3, "is_polar": false, "nearest_neighbours_Å": {"Cr–S": 2.33, "Sr–S": 2.91}, "neighbours": {"Sr": "8 S (2 at 2.91 and 6 at 3.21 Å) [SrS₈ cube]", "Cr": "5 S at 2.33 to 2.44 Å and 5 Cr (2 at 2.94, 2 at 2.96 and 1 at 3.03 Å) [CrS₅ square pyramid]", "S1": "3 Cr at 2.33 Å and 1 Sr at 2.91 Å", "S2": "4 Cr (2 at 2.40, 1 at 2.43 and 1 at 2.44 Å) and 1 Sr at 3.21 Å"}, "lowest_mixture_of_other_formulas": [{"formula": "Cr5S6", "space_group": "P-31c", "share_of_atoms": 0.856, "formation_energy_eV_per_atom": -0.976, "structure_is_from": "the Materials Project"}, {"formula": "SrS", "space_group": "Fm-3m", "share_of_atoms": 0.133, "formation_energy_eV_per_atom": -2.464, "structure_is_from": "the Materials Project"}, {"formula": "Cr", "share_of_atoms": 0.011}], "energy_above_that_mixture_meV_per_atom": 29}, "structure": {"cell": {"a": 9.285, "c": 11.37}, "sites": [["Sr", "3a", 0, 0, 0], ["Cr", "18f", 0.018, 0.1924, 0.3947], ["S", "6c", 0, 0, 0.2558], ["S", "18f", 0.0212, 0.388, 0.2511]], "relaxed_in": "r²SCAN", "before_relaxation": {"source": "a calculated one from the Alexandria database", "space_group": "R-3", "cell": {"a": 8.845, "c": 11.125}, "sites": [["Sr", "3a", 0, 0, 0], ["Cr", "18f", 0.0103, 0.1685, 0.4062], ["S", "6c", 0, 0, 0.253], ["S", "18f", 0.0181, 0.3747, 0.2494]]}}, "notes_on_the_results": {"notes": ["The states at the Fermi level are averaged over about 0.1 eV. Its bands overlap so little that this average may be what gives it most of them, so they and the Sommerfeld coefficient are only rough.", "Through its 8 S, Sr shares edges with 6 Cr, and corners with 18 Cr. Through its 5 S, Cr shares edges with 1 Sr and 5 Cr, and corners with 3 Sr and 4 Cr (Cr–S–Cr 126 to 137°).", "The formation energy is relative to fcc Sr (ferromagnetic in r²SCAN, unlike the real metal; the moments lower that metal by about 8 meV per Sr atom), antiferromagnetic bcc Cr and orthorhombic S₈.", "In its magnetic order, a distortion strains the crystal by up to 0.8% and shifts atoms by up to 0.06 Å, which is averaged out in the structure that is given. Before that averaging, 1/3 of Cr has 5 S at 2.34 to 2.42 Å, 1/3 has 5 S at 2.33 to 2.48 Å and 1/3 has 5 S at 2.32 to 2.50 Å.", "Any gap is under 0.05 eV, as the valence and conduction bands touch or nearly do. They are at most 0.04 eV apart.", "Its bands, in r²SCAN, touch or overlap only slightly, and that functional can close a real gap."]}, "run_times": {"relaxation_and_ground_state": ["The learned potential PET-OMat, first guess at the structure, which DFT may not use (15 atoms): 8 s on 4 vCPUs (AMD EPYC).", "r²SCAN single point, 2 runs (15 atoms): 13 s (196 k-points, light settings) and 20 s (50 k-points, spin-polarised) on 4 vCPUs (AMD EPYC).", "r²SCAN single point, 36 runs (spin-polarised): from 9 s (15 atoms, 196 k-points, light settings) to 73 s (15 atoms, 320 k-points) on 16 vCPUs (AMD EPYC), summing to 16 min.", "r²SCAN relaxation, 9 runs (spin-polarised): from 17 s (15 atoms, 128 k-points, 5 steps) to 70 s (30 atoms, 4×4×4 k-mesh, 6 steps) on 16 vCPUs (AMD EPYC), summing to 6.4 min.", "r²SCAN single point, 3 runs (15 atoms, 196 k-points, spin-polarised, light settings): 91 s to 6.5 min each on 16 vCPUs (AMD EPYC), summing to 14 min.", "r²SCAN relaxation, with its SCF unconverged (15 atoms, 81 k-points, spin-polarised, 7 steps): 8.6 min on 16 vCPUs (AMD EPYC).", "r²SCAN relaxation (15 atoms, 81 k-points, spin-polarised, 16 steps): 33 min on 16 vCPUs (AMD EPYC).", "r²SCAN single point with band energies, 2 runs (30 atoms, 210 k-points, spin-polarised): 88 s (bands at 29 k-points) and 2.5 min (bands at 229 k-points) on 16 vCPUs (AMD EPYC).", "Together these used 22 vCPU-hours."]}}